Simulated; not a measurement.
{"formula": "Sc2ZrNbO", "space_group": "P4/mmm", "property": "plasma frequency and Fermi velocity", "method": {"name": "r²SCAN", "program": "The DFT code and BoltzTraP2 26.3.1", "known_error": "In our tests on 28 metals, its plasma frequencies missed the measured ones by 13% in the median and were mostly too high, most of all in the magnets Fe and FeSn, at 1.7 and 2.6 times the measured."}, "notes": ["BoltzTraP2 interpolated the bands from 220 irreducible k-points. The sums over the Fermi surface are at 300 K, without spin–orbit coupling. The plasma frequency is Drude's, unscreened. All electrons are taken to have one mean free path λ, which isn't calculated. Correlations that make electrons heavier are left out."], "values": {"plasma_frequency_eV": 4.01, "rms_fermi_velocity_1e5_m_per_s": 4.24, "resistivity_times_mean_free_path_1e-16_ohm_m2": 13.6, "lowest_plasma_frequency_eV": 3.48, "highest_plasma_frequency_eV": 4.26, "resistivity_times_mean_free_path_along_best_axis_1e-16_ohm_m2": 12.5, "resistivity_times_mean_free_path_along_worst_axis_1e-16_ohm_m2": 16.9}, "structure": {"cell": {"a": 4.345, "c": 4.623}, "sites": [["Sc", "2e", 0, 0.5, 0.5], ["Zr", "1a", 0, 0, 0], ["Nb", "1c", 0.5, 0.5, 0], ["O", "1b", 0, 0, 0.5]], "relaxed_in": "r²SCAN", "starting_structure": "a calculated one from the Alexandria database"}, "ground_state": {"method": "r²SCAN", "program": "dft", "energy_above_hull_meV_per_atom": 92, "magnetic_order": "none"}, "notes_on_the_results": {"notes": ["The plasma frequency is 4.26 eV in the ab plane and 3.48 along c, with a root mean square of 4.01. On their own k-mesh, these sums have 0.60 states per eV and atom at the Fermi level.", "The resistivity times λ is 12.5 × 10⁻¹⁶ Ω m² in the ab plane and 16.9 along c, with a harmonic mean of 13.6."]}, "run_times": {"this_property": ["r²SCAN single point with band energies, 3 runs (5 atoms, 490 k-points): from 7 s (bands at 90 k-points) to 12 s (bands at 320 k-points) on 4 vCPUs (AMD EPYC), summing to 31 s.", "BoltzTraP2, band interpolation and Boltzmann transport, 2 runs (5 atoms, 5 bands): 4 s (220 irreducible k-points) and 5 s (90 irreducible k-points) on 4 vCPUs (AMD EPYC).", "Together these used 2.7 vCPU-minutes."]}}